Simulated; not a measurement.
{"formula": "LaNiO3", "space_group": "R-3c", "property": "magnetic ordering temperature, exchange couplings and magnons", "method": {"name": "r²SCAN linear response, with a classical Monte Carlo", "program": "The DFT code and UppASD 6.0.2"}, "notes": ["The spins are turned slightly, with all the electrons free to relax, and the energy is mapped on E = −Σ J e·e over pairs of unit vectors, so a positive J favours parallel spins.", "The response leaves out the U with which the crystal was relaxed.", "The Curie–Weiss temperature is much rougher than an ordering temperature, and can have the wrong sign where couplings compete.", "A coupling's neighbours are the number of such pairs that an atom of its first site has, on average.", "The remaining notes are on the crystal's structure and ground state.", "r²SCAN+U can choose the wrong magnetic order, or give one to a crystal that really has none."], "caution": "Some of these results are doubtful; see the notes after them.", "structure": {"cell": {"a": 5.482, "c": 13.121}, "sites": [["La", "6a", 0, 0, 0.25], ["Ni", "6b", 0, 0, 0], ["O", "18e", 0.4462, 0, 0.25]], "relaxed_in": "r²SCAN+U (U = 2.4 eV on Ni)", "starting_structure": "a calculated one from the Materials Project"}, "values": {"curie_temperature_K": 419, "mean_field_temperature_K": 733, "curie_weiss_temperature_K": 707, "model_keeps_the_order": true, "magnon_bandwidth_meV": 1000, "spin_wave_stiffness_meV_Å2": 373, "exchange_stiffness_pJ_per_m": 2.6, "mean_spins_with_what_they_induce_μB": {"Ni": 1.0}, "chief_couplings": [{"pair": "Ni–Ni", "distance_Å": 3.85, "neighbours": 6, "J_meV": 41.6}, {"pair": "Ni–Ni", "distance_Å": 5.4, "neighbours": 3, "J_meV": -3.5}, {"pair": "Ni–Ni", "distance_Å": 5.4, "neighbours": 3, "J_meV": -2.6}, {"pair": "Ni–Ni", "distance_Å": 5.48, "neighbours": 6, "J_meV": -3.4}, {"pair": "Ni–Ni", "distance_Å": 7.69, "neighbours": 3, "J_meV": -5.4}, {"pair": "Ni–Ni", "distance_Å": 7.69, "neighbours": 3, "J_meV": -2.2}]}, "measured": ["Measurements find no magnetic order, down to 4 K, by beta-detected NMR, on a single crystal (Karner et al., arXiv:1906.07878, 2019).", "Measured: Curie-Weiss temperature -1780 K (perovskite, metallic, weakly temperature-dependent susceptibility).", "Measured: Curie-Weiss temperature -5 K (fit with temperature-independent susceptibility)."], "ground_state": {"method": "r²SCAN+U", "program": "dft", "energy_above_hull_meV_per_atom": 0, "magnetic_order": "ferromagnetic"}, "notes_on_the_results": {"notes": ["An oxide or a halide without a gap is often a false metal, whose couplings can be far from the real crystal's.", "In this calculation it is a metal.", "All of one atom's couplings add up to: Ni +190 meV. The model fades them out between 12 and 24 Å, and each sum is of the faded ones, though the chief couplings are given whole.", "In the model this order is stable against every small turn, so no spiral, canting or other order lies lower.", "Moments this small change their size as they turn, which the model leaves out, so the temperatures may be wrong by a factor of two or more.", "The magnons are from linear spin-wave theory without anisotropy. The higher magnons would be broadened by the electrons' spin flips. The model holds these small moments at a fixed size, so its magnons may be far off.", "The response is on a k-mesh of 729 points, with a smearing of 0.1 eV.", "A metal's distant couplings converge slowly. In our test on 142 metals of up to 16 atoms, by the force theorem, a k-mesh 1.5 times as fine, with the couplings faded out by 36 Å, changed the mean-field temperature by a median 1%. It changed those stiffnesses and magnon speeds that we would give as values by a median 3%, and one in ten by over 14%, and it reversed the order's stability against small turns in 9 of the metals.", "The remaining notes are on the crystal's structure and ground state.", "The crystal's relaxation began in space group P-1 with 10 atoms in the primitive cell, and ended within 0.03 Å of the higher symmetry of space group R-3c.", "The crystal comes out as a metal with its U, which suits insulators: a U favours moments, and an order of charges or orbitals that would open a gap can be missed."]}, "run_times": {"this_property": ["r²SCAN single point (10 atoms, 5×5×5 k-mesh, spin-polarised, light settings): 70 s on 4 vCPUs (AMD EPYC).", "r²SCAN single point with exchange couplings (10 atoms, 9×9×9 k-mesh, spin-polarised): 14 min on 8 vCPUs (Intel Xeon).", "UppASD, classical Heisenberg Monte Carlo temperature scan with the model's ground state and spin waves (2 spins and 1,020 couplings per cell, supercells of some thousands of spins): 4.9 min on 2 vCPUs (Intel Xeon).", "Together these used 2.1 vCPU-hours."]}}